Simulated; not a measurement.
{"formula": "C20H16Cl2N2O4Zn2", "space_group": "P-1", "property": "Bader charges", "method": {"name": "r²SCAN+rVV10, with Bader's analysis of the density", "program": "our DFT code", "known_error": "In our tests on over 100 crystals, our DFT code's and VASP's mean charges of an element differed by 0.01 e in the median, and by about 0.3 e at most, in perchlorates, where our DFT code's match a calculation with all the electrons."}, "notes": ["Sites are numbered by element in the order of the structure's list, and are given only where an element's atoms differ by 0.05 e or more.", "A Bader charge is not an oxidation state: in a salt it's usually smaller, and in an alloy it also counts how the atoms share the space.", "Our own script averages the atoms' charges, and gives any maximum of the density on a bond between two like atoms of a non-metal or metalloid to those atoms.", "The remaining notes are on the crystal's structure and ground state.", "The gap in r²SCAN+rVV10 is typically 20 to 30% too narrow, by our tests."], "values": {"mean_charges_e": {"N": -1.37, "H": 0.09, "Zn": 1.29, "C": 0.26, "O": -1.26, "Cl": -0.69}, "charges_of_unlike_sites_e": {"H1": 0.12, "H2": 0.07, "H3": 0.11, "H4": 0.04, "H5": 0.07, "H6": 0.11, "H7": 0.1, "H8": 0.08, "C1": -0.01, "C2": 0.51, "C3": -0.01, "C4": 0.01, "C5": -0.02, "C6": -0.03, "C7": -0.03, "C8": -0.01, "C9": 1.68, "C10": 0.52}, "mean_basin_volumes_Å3": {"N": 13.1, "H": 6.3, "Zn": 11.0, "C": 9.5, "O": 15.9, "Cl": 35.5}}, "structure": {"cell": {"a": 7.084, "b": 7.291, "c": 9.985, "alpha": 75.5, "beta": 74.59, "gamma": 85.31}, "sites": [["N", "2i", 0.2428, 0.1071, 0.2744], ["H", "2i", 0.028, 0.7691, 0.7379], ["H", "2i", 0.1111, 0.4562, 0.6174], ["H", "2i", 0.1285, 0.3262, 0.8984], ["H", "2i", 0.192, 0.3899, 0.4555], ["H", "2i", 0.2098, 0.0668, 0.6232], ["H", "2i", 0.3415, 0.6516, 0.4077], ["H", "2i", 0.3547, 0.0554, 0.9495], ["H", "2i", 0.498, 0.9609, 0.298], ["Zn", "2i", 0.3977, 0.3423, 0.1748], ["C", "2i", 0.052, 0.0682, 0.6409], ["C", "2i", 0.0478, 0.0992, 0.2962], ["C", "2i", 0.0497, 0.7638, 0.4006], ["C", "2i", 0.0589, 0.418, 0.5339], ["C", "2i", 0.0731, 0.1835, 0.9424], ["C", "2i", 0.1274, 0.8482, 0.027], ["C", "2i", 0.1997, 0.0316, 0.9695], ["C", "2i", 0.2518, 0.7745, 0.3778], ["C", "2i", 0.2647, 0.6878, 0.0577], ["C", "2i", 0.3415, 0.9473, 0.3157], ["O", "2i", 0.1939, 0.5312, 0.136], ["O", "2i", 0.4475, 0.7132, 0.0078], ["Cl", "2i", 0.3979, 0.6215, 0.7013]], "relaxed_in": "r²SCAN+rVV10", "starting_structure": "a measured one from the Crystallography Open Database"}, "ground_state": {"method": "r²SCAN+rVV10", "program": "our DFT code", "energy_above_hull_meV_per_atom": 171, "magnetic_order": "none"}, "run_times": {"this_property": ["Our DFT code, r²SCAN+rVV10 single point with Bader charges (46 atoms, 100 k-points): 32 s on 16 vCPUs (AMD EPYC)."]}}